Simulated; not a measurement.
{"formula": "CsPuH2Cl8", "space_group": "P-1", "property": "altermagnetism and spin splitting", "method": {"name": "r²SCAN+rVV10", "program": "dft", "known_error": "Its classing of a given order agreed with a second analysis for all 137 antiferromagnets in our tests, so it is as sure as the calculated order and structure."}, "notes": ["These values belong to the calculated collinear order, which may well not be the real one, and another order would have others.", "The values leave out spin–orbit coupling.", "The remaining notes are on the crystal's structure and ground state.", "A partly filled 5f shell has several states in r²SCAN, and a calculation can end in one that is up to 0.1 eV per atom above the lowest, with another gap and another ranking of the magnetic orders.", "The moments on plutonium are the spins alone, without the orbital moment, which opposes the spin and is usually as large or larger. The real moments on plutonium, and their order, may be quite different, or they may vanish.", "r²SCAN puts the filled 5f levels of plutonium too high and the empty ones too low, so the real gap may be much wider than r²SCAN's, as it was by 1.5 to 2 eV in our tests of three dioxides.", "r²SCAN+rVV10 can choose the wrong magnetic order, or give one to a crystal that really has none."], "caution": "The crystal's structure or ground state is in some doubt; see the notes after the results.", "structure": {"cell": {"a": 6.428, "b": 6.322, "c": 8.139, "alpha": 81.75, "beta": 104.63, "gamma": 98.21}, "sites": [["Cs", "1a", 0, 0, 0], ["Pu", "1f", 0.5, 0, 0.5], ["H", "2i", 0.1723, 0.5973, 0.728], ["Cl", "2i", 0.2195, 0.548, 0.8925], ["Cl", "2i", 0.3248, 0.3156, 0.3302], ["Cl", "2i", 0.1339, 0.7776, 0.4536], ["Cl", "2i", 0.5491, 0.8898, 0.229]], "relaxed_in": "r²SCAN+rVV10", "starting_structure": "a calculated one from the Alexandria database"}, "values": {"is_altermagnet": false, "largest_spin_moment_within_a_sphere_μB": 3.16}, "ground_state": {"method": "r²SCAN+rVV10", "program": "dft", "energy_above_hull_meV_per_atom": 23, "magnetic_order": "antiferromagnetic", "kind_of_order_is_decided_in_this_method": false}, "notes_on_the_results": {"notes": ["In the calculated order, spins are opposed in all of the Pu–Pu pairs at 6.32 Å and in all at 6.43 Å. The real crystal's pattern can be another.", "It isn't an altermagnet, since a translation takes one spin's atoms to the other's, which makes the two spins' bands the same at every k-point. None of the orders that were searched is one.", "The remaining notes are on the crystal's structure and ground state.", "The crystal's relaxation moved far from the starting structure.", "The crystal's strongest bonds, judged by their lengths, formed layers before its relaxation, and now form a three-dimensional network.", "The magnetic order is undecided, since the lowest states are too close to rank with confidence.", "The gap depends on the order: in r²SCAN+rVV10 and on the same k-points, another state, with a net moment of 3.0 μB per formula unit, has a gap that is 0.08 eV narrower."]}}